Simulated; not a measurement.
{"formula": "Ir5Ga", "space_group": "Cmmm", "property": "Bader charges", "method": {"name": "r²SCAN, with Bader's analysis of the density", "program": "our DFT code", "known_error": "In our tests on over 100 crystals, our DFT code's and VASP's mean charges of an element differed by 0.01 e in the median, and by about 0.3 e at most, in perchlorates, where our DFT code's match a calculation with all the electrons."}, "notes": ["Sites are numbered by element in the order of the structure's list, and are given only where an element's atoms differ by 0.05 e or more.", "A Bader charge is not an oxidation state: in a salt it's usually smaller, and in an alloy it also counts how the atoms share the space.", "Our own script averages the atoms' charges, and gives any maximum of the density on a bond between two like atoms of a non-metal or metalloid to those atoms.", "Electrons between the atoms, as in an electride, count as an atom's unless the density has a maximum there.", "The values leave out spin–orbit coupling."], "structure": {"cell": {"a": 3.859, "b": 11.616, "c": 3.809}, "sites": [["Ir", "2a", 0, 0, 0], ["Ir", "4i", 0, 0.334, 0], ["Ir", "4j", 0, 0.1714, 0.5], ["Ga", "2c", 0.5, 0, 0.5]], "relaxed_in": "r²SCAN", "starting_structure": "a calculated one from the Alexandria database"}, "values": {"mean_charges_e": {"Ir": -0.19, "Ga": 0.94}, "charges_of_unlike_sites_e": {"Ir1": -0.34, "Ir2": -0.19, "Ir3": -0.12}, "mean_basin_volumes_Å3": {"Ir": 15.1, "Ga": 9.7}}, "ground_state": {"method": "r²SCAN", "program": "our DFT code", "energy_above_hull_meV_per_atom": 81, "magnetic_order": "none"}, "run_times": {"this_property": ["Our DFT code, r²SCAN single point with Bader charges (6 atoms, 972 k-points): 18 s on 4 vCPUs (AMD EPYC)."]}}